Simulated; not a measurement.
{"formula": "Y4SbAs2Te", "space_group": "P2/m", "property": "optical response and colour of a metal", "method": {"name": "r²SCAN+rVV10", "program": "dft", "known_error": "In our tests on 21 metals, its reflectance near 633 nm missed the measured one by 4 percentage points in the median, but by 19 to 28 in copper, TiN and AuAl₂, and in an earlier test by 38 in VN."}, "notes": ["The spectrum is that of independent particles, without local fields or spin–orbit coupling. The free electrons' damping isn't calculated, but taken as 0.1 eV. The transitions between bands are smeared by 0.1 eV, and their lifetimes, which would smooth peaks and dips, are left out.", "A reflectance is a flat surface's at normal incidence, and the colour is that of its mirror reflection in daylight. They and ε are means over polarisations. The film is free-standing and has that mean ε, and the sunlight is AM1.5G. The sphere is far smaller than the wavelength, and a value for a range is a mean over photon energy.", "The lowest plasmon is taken as the first energy at which ε₁ rises through zero with an ε₂ under 2, or under 5 if that zero is sharp. The strongest peak of energy loss can lie far higher."], "values": {"unscreened_plasma_energy_of_free_electrons_eV": 3.59, "least_unscreened_plasma_energy_over_polarisations_eV": 3.4, "polarisation_of_plasmon_and_onset": "none, as they are those of the mean ε", "lowest_plasmon_eV": 0.99, "interband_onset_eV": null, "width_of_clear_window_above_plasmon_eV": 0.08, "reflectance_percent": {"450 nm": 35, "550 nm": 33, "633 nm": 32, "650 nm": 32}, "permittivity_at_633_nm": {"ε1": 9.0, "ε2": 7.0}, "interband_ε2": {"0.5 eV": 2.5, "0.75 eV": 0.58, "1 eV": 0.57, "1.25 eV": 2.4, "1.5 eV": 5.3, "2 eV": 7.0, "3 eV": 10, "5 eV": 9.7}, "colour_CIELAB": {"L*": 64, "a*": 0, "b*": -3, "C*": 3}, "sunlight_absorbed_by_an_opaque_piece_percent": 64, "daylight_through_a_10_nm_film_percent": 45, "width_of_hyperbolic_range_eV": 0.0, "absorption_of_a_small_sphere_in_water_um2_per_um3": {"400 to 700 nm": 10, "700 to 1350 nm": 7.4}, "mean_interband_ε2_from_800_to_2500_nm": 1.9}, "structure": {"cell": {"a": 7.294, "b": 4.206, "c": 7.378, "beta": 109.15}, "sites": [["Y", "2m", 0.2373, 0, 0.7255], ["Y", "2n", 0.2531, 0.5, 0.2705], ["Sb", "1a", 0, 0, 0], ["As", "1f", 0, 0.5, 0.5], ["As", "1g", 0.5, 0, 0.5], ["Te", "1e", 0.5, 0.5, 0]], "relaxed_in": "r²SCAN+rVV10", "starting_structure": "a calculated one from the Alexandria database"}, "ground_state": {"method": "r²SCAN+rVV10", "program": "dft", "energy_above_hull_meV_per_atom": 10, "magnetic_order": "none"}, "notes_on_the_results": {"notes": ["The free electrons' plasma energy is 3.59 eV (3.7 along b, 3.7 at 3° from a and 3.4 nearly perpendicular to the ab plane). With the transitions between bands, the lowest plasmon lies at 0.99 eV, where the mean ε₁ rises through zero and ε₂, with the free electrons' part, is 1.9.", "Up to 8 eV, the mean ε₂ of the transitions between bands has a local peak of 10 at 3.7 eV. It is already over 1 at 0.3 eV, the lowest energy that is looked at, so no onset is given. But it falls under 1 higher up. Counting only energies below 5 eV, it stays there longest from 0.64 eV, and that stretch ends at 1.07 eV. It stays under 1 from the plasmon up to 1.07 eV, which is a clear window of 0.08 eV, less than the transitions are smeared by.", "At 633 nm, depending on the polarisation, the reflectance runs from 30 to 34%, a contrast of 4 points.", "Between 0.5 and 5 eV, a small sphere of it in water absorbs with its most prominent peak at 0.92 eV, where its cross-section for each volume is 35 μm² per μm³ and ε is −3.3 + 2.1i for the polarisation that absorbs most. By 5 eV that cross-section has risen further, to 42. The sphere's plasmon needs ε₁ near −3.5 and a small ε₂.", "From 5.41 eV to 5.62 eV, ε₁ is negative for one polarisation and positive for another, and that is the widest of several such stretches. But to count as hyperbolic it has to be larger in size than ε₂ in both, and no such range is 0.05 eV wide. Within that stretch it comes nearest at 5.46 eV, where ε is −0.38 + 9.8i at 48° from c and 0.37 + 9.6i along b."]}, "run_times": {"this_property": ["r²SCAN+rVV10 single point with independent-particle optics (8 atoms, 250 k-points, 133 bands, k·p interpolation between the k-points): 41 s on 16 vCPUs (AMD EPYC)."]}}